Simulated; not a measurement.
{"formula": "Na2S", "space_group": "Pnma", "property": "electric field gradients and quadrupole couplings", "method": {"name": "r²SCAN", "program": "dft", "known_error": "In our tests on 74 crystals, 83 quadrupole couplings of various elements lay typically 10% from the measured ones, and within 25% four times in five, though small ones can be far off."}, "notes": ["The gradients are for atoms at rest. Vzz is the tensor's principal value of largest size. A coupling is the size of eQVzz/h, for the isotope's tabulated quadrupole moment Q (Stone, IAEA, INDC(NDS)-0833, 2021). A site's number counts its element's sites in the structure's order.", "The remaining notes are on the crystal's structure and ground state.", "A real form can lie above another if it is made at high pressure or temperature. DFT can also misrank two forms, as r²SCAN puts rutile above anatase, and hcp Co above bcc.", "The gap in r²SCAN is typically 20 to 30% too narrow, by our tests."], "values": {"sites": {"Na1": {"Vzz_1e21_V_per_m2": 0.39, "asymmetry": 0.04, "Vzz_axis": "along c", "isotope": "23Na", "quadrupole_coupling_size_MHz": 0.989, "highest_NQR_line_MHz": 0.494}, "Na2": {"Vzz_1e21_V_per_m2": -0.63, "asymmetry": 0.5, "Vzz_axis": "at 30° to its shortest bond (to S)", "isotope": "23Na", "quadrupole_coupling_size_MHz": 1.59, "highest_NQR_line_MHz": 0.825}, "S": {"Vzz_1e21_V_per_m2": 0.63, "asymmetry": 0.54, "isotope": "33S", "quadrupole_coupling_size_MHz": 1.06, "highest_NQR_line_MHz": 0.557}}}, "structure": {"cell": {"a": 7.097, "b": 4.29, "c": 8.327}, "sites": [["Na", "4c", 0.0233, 0.25, 0.1688], ["Na", "4c", 0.1454, 0.25, 0.5723], ["S", "4c", 0.2536, 0.25, 0.8868]], "relaxed_in": "r²SCAN", "starting_structure": "a calculated one from the Materials Project"}, "ground_state": {"method": "r²SCAN", "program": "dft", "energy_above_hull_meV_per_atom": 35, "magnetic_order": "none"}, "notes_on_the_results": {"notes": ["The remaining notes are on the crystal's structure and ground state.", "The crystal lies 35 meV per atom above another structure of this formula, a measured one (COD 4344366) in space group Fm-3m."]}, "run_times": {"this_property": ["r²SCAN single point with electric field gradients (12 atoms, 168 k-points): 10 s on 4 vCPUs (AMD EPYC)."]}}